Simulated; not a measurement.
{"formula": "Ag2GeO3", "space_group": "Cmc2_1", "property": "Raman spectrum", "method": {"name": "harmonic modes at Γ, from force constants, Born charges and Raman tensors by perturbation theory in r²SCAN, with Placzek's formula for a powder's areas at 532 nm and 300 K, off resonance", "program": "The DFT code, with our own scripts for the modes, their symmetries and their areas", "known_error": "In our tests on 40 insulators, half of 110 measured Raman lines were met within 1.4%, and nine in ten within 7%."}, "notes": ["Strongest means of largest area. Widths aren't calculated, and a narrow line may stand taller.", "Only a few kinds of bond are examined in naming a mode's motion, so it may also stretch others.", "Stability away from Γ wasn't calculated.", "The remaining notes are on the crystal's structure and ground state.", "r²SCAN puts Cu's and Ag's filled d levels too high, so such a compound's gap is typically 0.8 to 1.5 eV too narrow, and can close."], "caution": "Some of these results are doubtful; see the notes after them.", "values": {"lines_allowed_by_symmetry": 33, "strongest_line_cm-1": null, "strongest_line_percent_of_area": null, "strongest_line_efficiency_1e-9_per_cm_per_sr": null, "total_efficiency_1e-9_per_cm_per_sr": null, "lines": [{"frequency_cm-1": 34, "symmetry": "A2", "area_percent_of_strongest": null, "kinetic_energy_and_motion": "Ag 96%"}, {"frequency_cm-1": 41, "symmetry": "B1", "area_percent_of_strongest": null, "kinetic_energy_and_motion": "Ag 90%"}, {"frequency_cm-1": 49, "symmetry": "A1", "area_percent_of_strongest": null, "kinetic_energy_and_motion": "Ag 69%, O 16%"}, {"frequency_cm-1": 71, "symmetry": "A2", "area_percent_of_strongest": null, "kinetic_energy_and_motion": "Ag 77%"}, {"frequency_cm-1": 76, "symmetry": "B1", "area_percent_of_strongest": null, "kinetic_energy_and_motion": "Ag 78%"}, {"frequency_cm-1": 84, "symmetry": "B2", "area_percent_of_strongest": null, "kinetic_energy_and_motion": "Ag 96%"}, {"frequency_cm-1": 91, "symmetry": "A1", "area_percent_of_strongest": null, "kinetic_energy_and_motion": "Ag 84%"}, {"frequency_cm-1": 102, "symmetry": "A1", "area_percent_of_strongest": null, "kinetic_energy_and_motion": "Ag 66%, Ge 22%"}, {"frequency_cm-1": 106, "symmetry": "B2", "area_percent_of_strongest": null, "kinetic_energy_and_motion": "Ag 87%"}, {"frequency_cm-1": 112, "symmetry": "A2", "area_percent_of_strongest": null, "kinetic_energy_and_motion": "Ag 83%"}, {"frequency_cm-1": 112, "symmetry": "B1", "area_percent_of_strongest": null, "kinetic_energy_and_motion": "Ag 55%, O 29%, Ge 16%"}, {"frequency_cm-1": 152, "symmetry": "A2", "area_percent_of_strongest": null, "kinetic_energy_and_motion": "O 86%"}, {"frequency_cm-1": 158, "symmetry": "B2", "area_percent_of_strongest": null, "kinetic_energy_and_motion": "Ag 43%, Ge 37%, O 20%"}, {"frequency_cm-1": 178, "symmetry": "A2", "area_percent_of_strongest": null, "kinetic_energy_and_motion": "Ge 43%, O 32%, Ag 26%"}, {"frequency_cm-1": 212, "symmetry": "A1", "area_percent_of_strongest": null, "kinetic_energy_and_motion": "Ge 50%, O 38%"}, {"frequency_cm-1": 242, "symmetry": "B2", "area_percent_of_strongest": null, "kinetic_energy_and_motion": "O 51%, Ge 44%"}, {"frequency_cm-1": 257, "symmetry": "B1", "area_percent_of_strongest": null, "kinetic_energy_and_motion": "O 87%"}, {"frequency_cm-1": 258, "symmetry": "B1", "area_percent_of_strongest": null, "kinetic_energy_and_motion": "O 87%"}, {"frequency_cm-1": 265, "symmetry": "A1", "area_percent_of_strongest": null, "kinetic_energy_and_motion": "O 66%, Ge 32%"}, {"frequency_cm-1": 288, "symmetry": "A2", "area_percent_of_strongest": null, "kinetic_energy_and_motion": "O 98%"}, {"frequency_cm-1": 332, "symmetry": "B2", "area_percent_of_strongest": null, "kinetic_energy_and_motion": "O 58%, Ge 42%"}, {"frequency_cm-1": 339, "symmetry": "A2", "area_percent_of_strongest": null, "kinetic_energy_and_motion": "O 84%"}, {"frequency_cm-1": 367, "symmetry": "B2", "area_percent_of_strongest": null, "kinetic_energy_and_motion": "O 91%"}, {"frequency_cm-1": 380, "symmetry": "B1", "area_percent_of_strongest": null, "kinetic_energy_and_motion": "O 86%"}, {"frequency_cm-1": 387, "symmetry": "A1", "area_percent_of_strongest": null, "kinetic_energy_and_motion": "O 90%"}, {"frequency_cm-1": 449, "symmetry": "A1", "area_percent_of_strongest": null, "kinetic_energy_and_motion": "O 79%, Ge 21%"}, {"frequency_cm-1": 523, "symmetry": "B2", "area_percent_of_strongest": null, "kinetic_energy_and_motion": "O 74%, Ge 26%; stretches Ge–O"}, {"frequency_cm-1": 717, "symmetry": "B2", "area_percent_of_strongest": null, "kinetic_energy_and_motion": "O 87%; stretches Ge–O"}, {"frequency_cm-1": 741, "symmetry": "A1", "area_percent_of_strongest": null, "kinetic_energy_and_motion": "O 91%; stretches Ge–O"}, {"frequency_cm-1": 746, "symmetry": "B1", "area_percent_of_strongest": null, "kinetic_energy_and_motion": "O 79%, Ge 21%; stretches Ge–O"}, {"frequency_cm-1": 752, "symmetry": "A2", "area_percent_of_strongest": null, "kinetic_energy_and_motion": "O 79%, Ge 21%; stretches Ge–O"}, {"frequency_cm-1": 770, "symmetry": "A1", "area_percent_of_strongest": null, "kinetic_energy_and_motion": "O 90%; stretches Ge–O"}, {"frequency_cm-1": 797, "symmetry": "B2", "area_percent_of_strongest": null, "kinetic_energy_and_motion": "O 99%; stretches Ge–O"}], "optical_modes_by_where_symmetry_allows_them": {"Raman": "8A2", "Raman and infrared": "9A1 + 7B1 + 9B2"}, "mean_electronic_permittivity": 5.27}, "structure": {"cell": {"a": 9.841, "b": 6.78, "c": 5.134}, "sites": [["Ag", "8b", 0.1498, 0.093, 0], ["Ge", "4a", 0, 0.3605, 0.502], ["O", "4a", 0, 0.4026, 0.1563], ["O", "8b", 0.1485, 0.2372, 0.5809]], "relaxed_in": "r²SCAN", "starting_structure": "a calculated one from the Open Quantum Materials Database"}, "ground_state": {"method": "r²SCAN", "program": "dft", "energy_above_hull_meV_per_atom": 41, "magnetic_order": "none"}, "notes_on_the_results": {"notes": ["In r²SCAN the crystal has almost no gap, so any laser would be in resonance.", "In r²SCAN the least direct gap is only 0.54 eV, under our limit of 0.7 eV, below which a response of third order depends strongly on the gap, and may not be converged. So the lines' areas are unsettled, and nothing that rests on them counts as a value.", "Its lines under 50 cm⁻¹ aren't counted among the strongest, in the shares or in the efficiencies. They lie close to the laser's own line, and their areas go nearly as the inverse square of an unsure frequency. As calculated, and in percent of the strongest line above 50 cm⁻¹, those areas are 5 at 34, 17 at 41 and 55 at 49 cm⁻¹.", "By the unsettled areas, the line of largest area above 50 cm⁻¹, at 770 cm⁻¹ and of symmetry A1, has an efficiency of 1500 × 10⁻⁹ per cm and steradian, and 33% of the area of all the transverse lines above 50 cm⁻¹. Together, they have 4543 × 10⁻⁹ per cm and steradian.", "In the vibration at 770 cm⁻¹, with the largest move of an atom taken as 0.1 Å, the first-order changes of length include −0.01 to +0.11 Å for Ge–O (1.73 to 1.80 Å long, and changing most at 1.73) and −0.05 to 0.00 Å for Ag–O (2.28 to 2.69 Å long, and changing most at 2.28).", "For the three strongest lines above 50 cm⁻¹ by the unsettled areas, the sites with at least 15% of the kinetic energy are: O2 (90%) in the A1 line at 770 cm⁻¹; O2 (90%) in the A1 line at 387 cm⁻¹; Ge (50%), O2 (22%) and O1 (16%) in the A1 line at 212 cm⁻¹. An element's sites are numbered in the structure's order.", "With a least direct gap of only 0.54 eV in r²SCAN, the Raman strengths are rough, and in our test a gap of 1.2 eV gave ZnO the wrong strongest line. They grow fast as a gap narrows, so any error in the gap shows in them, and a laser of 2.33 eV that is near the real gap, or above it, gives other strengths, by resonance.", "Polar modes are given at their transverse frequencies, with only the Raman area that is scattered within about 15 cm⁻¹ of those. Their longitudinal and oblique waves scatter at other frequencies, up to 808 cm⁻¹, and are left out of the lines, the total and the shares.", "The remaining notes are on the crystal's structure and ground state.", "Another structure of this formula, one from the Materials Project in space group P2_12_12_1, lies 26 meV per atom below the crystal."]}, "run_times": {"this_property": ["r²SCAN DFPT Γ-point phonons, permittivity and Born charges with their ground state (12 atoms, 240 k-points, further k-points of its own for the field's response): 2.7 min on 16 vCPUs (AMD EPYC).", "r²SCAN DFPT Raman tensors and χ⁽²⁾ with their ground state (12 atoms, 80 k-points, 891-point k-mesh for the density and further k-points of its own for the field's response): 26 min on 16 vCPUs (Intel Xeon).", "Together these used 7.6 vCPU-hours."]}}